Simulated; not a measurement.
{"material": "amorphous C₈₆H₁₄ at 2.292 g/cm³", "family": "covalent amorphous films", "design": {"base": "C", "second": "H", "second_percent": 14, "third": null, "third_percent": 0, "fourth": null, "fourth_percent": 0, "packing": 72}, "nominal_atomic_percent": {"C": 86.0, "H": 14.0}, "method": "One cell of this glass, which learned potentials quenched from the melt and DFT then relaxed. One cell's values scatter about the glass's. Springs hindered gas molecules from forming while it was hot, and where there is Si they also hinder any O from bonding to C or H. The density is an input. So fast a quench leaves far more dangling bonds than a real film has, and the composition may really crystallise or unmix. VASP then calculated the cells in r²SCAN+rVV10 at one k-point, without spin. A cell counts as relaxed if no force is over 0.15 eV/Å. A learned potential proposes how the ions follow a strain or a field, and directions in which it slides are pinned. That can leave one cell's modulus a fifth too high. The moduli are Voigt's averages, an upper bound. Neighbours are counted within 0.4 Å of the sum of their covalent radii but not across four-membered rings, and their means are over the atoms other than hydrogen. The mean bond length averages each kind of bond's median, and leaves out bonds to hydrogen. The formation energy is from the elements' crystals and molecules, whose runs had their own cutoff and k-meshes, with no correction. The electrons' responses are plain r²SCAN's. The spectrum is of independent electrons on a finer mesh, with the empty bands raised by HSE06's shift. The index is at 633 nm, from ε∞ in a finite field, with that spectrum's dispersion. A defect's absorption can pull a cell's index below √ε∞.", "check_against_measurements": {"summary": "Against measurements on deposited films, at their measured densities, this method's mean error, and its root-mean-square error in a change, were: Young's modulus 15% high and 31% (9 cases, and 4 with no value); index 31% high and 76% (10 cases, and 7 with no value); dielectric constant κ 4% low and 23% (13 cases, and 1 with no value). Over amorphous materials of all sorts, they were 1% high and 2% for 50 bond lengths, and 1% high and 13% for 53 coordination numbers. The index did no better than predicting no change. No formation energy or thermal conductivity was compared.", "properties": {"Young's modulus": {"bar": "missed, with an error in a change of 31%, against a bar of 22% and 143% for predicting no change", "least_change_taken_as_resolved": "37%"}, "dielectric constant κ": {"bar": "missed, with an error in a change of 23%, against a bar of 15% and 40% for predicting no change", "least_change_taken_as_resolved": "27%"}, "mean bond length": {"bar": "missed, with an error in a change of 2.7% among films, against a bar of 2% and 22% for predicting no change", "least_change_taken_as_resolved": "4%"}, "mean coordination number": {"bar": "missed, with an error in a change of 13% (15% among films), against a bar of 10% and 69% for predicting no change", "least_change_taken_as_resolved": "17%"}}, "failed": {"refractive index": "an error in a change of 76%, against a bar of 3.5% and 18% for predicting no change"}}, "atoms_in_the_cell": {"C": 98, "H": 16}, "density_g_per_cm3": 2.292, "youngs_modulus_gpa": 291.558, "mean_coordination": 3.265, "mean_bond_length_angstrom": 1.481, "formation_energy_ev_per_atom": 0.489, "pressure_gpa": 0.395, "bulk_modulus_gpa": 191.597, "shear_modulus_gpa": 116.962, "failures": [], "structure_from_the_learned_potential": {"cubic_cell_side_angstrom": 9.526, "positions_angstrom": {"C": [[5.861, 3.195, 0.986], [1.769, 7.298, 8.906], [5.634, 4.239, 4.831], [8.62, 8.53, 7.123], [2.474, 1.941, 7.106], [0.37, 8.534, 6.44], [1.249, 5.22, 7.413], [1.098, 3.607, 2.358], [5.951, 4.159, 8.093], [3.377, 3.856, 7.781], [3.901, 1.364, 6.711], [3.194, 9.422, 0.241], [5.863, 0.667, 2.128], [9.03, 4.533, 0.746], [2.451, 4.454, 6.769], [8.175, 7.337, 7.94], [2.216, 7.506, 5.176], [5.138, 8.898, 4.211], [7.524, 5.309, 3.576], [0.334, 3.138, 6.686], [5.628, 9.09, 1.209], [5.734, 4.413, 0.038], [4.813, 6.593, 0.322], [3.634, 0.892, 2.995], [1.098, 7.435, 6.043], [8.805, 0.968, 5.779], [9.235, 7.618, 0.791], [8.731, 2.313, 6.451], [2.724, 6.093, 4.688], [8.474, 6.187, 6.95], [7.897, 0.046, 6.578], [7.283, 0.978, 3.604], [4.635, 2.701, 1.564], [3.385, 3.4, 1.467], [0.044, 1.317, 3.503], [8.64, 5.414, 9.234], [1.46, 1.523, 3.996], [2.803, 7.793, 8.108], [6.554, 0.445, 6.714], [5.524, 9.067, 7.044], [1.488, 5.894, 8.77], [0.565, 0.174, 5.737], [5.04, 2.325, 6.858], [4.78, 3.783, 7.195], [3.705, 6.381, 3.549], [7.239, 3.934, 7.604], [1.606, 0.298, 4.847], [8.302, 5.704, 4.614], [1.417, 4.017, 3.773], [1.104, 8.146, 0.301], [1.87, 5.116, 0.469], [4.677, 1.505, 2.286], [8.469, 1.175, 4.318], [0.234, 5.604, 4.952], [2.291, 1.425, 2.706], [1.753, 3.021, 6.194], [7.216, 1.335, 2.065], [3.356, 5.149, 5.768], [7.468, 2.737, 6.862], [2.903, 2.701, 8.298], [0.446, 6.148, 6.384], [6.13, 0.227, 3.581], [8.021, 8.515, 1.162], [1.891, 2.873, 4.657], [3.51, 6.869, 2.347], [7.104, 2.696, 1.348], [4.059, 7.374, 1.242], [0.165, 4.217, 7.471], [7.623, 6.339, 5.736], [3.404, 8.985, 8.366], [8.405, 4.828, 7.858], [0.077, 0.726, 2.213], [4.292, 0.067, 7.406], [4.594, 4.578, 5.857], [6.674, 7.243, 8.21], [9.107, 2.282, 0.122], [8.804, 6.766, 9.203], [5.157, 6.463, 3.934], [6.126, 7.158, 9.465], [5.993, 5.231, 3.701], [6.313, 1.85, 6.732], [6.549, 7.185, 5.705], [8.345, 0.428, 1.438], [1.381, 0.554, 1.807], [2.301, 2.799, 2.078], [1.421, 5.36, 4.253], [3.807, 9.277, 3.889], [1.839, 9.26, 0.748], [4.499, 5.231, 0.288], [2.569, 8.786, 4.624], [6.7, 8.181, 0.894], [0.812, 4.563, 1.243], [4.28, 8.812, 0.97], [8.569, 0.941, 9.503], [5.868, 7.574, 7.011], [8.373, 3.197, 0.776], [5.634, 7.543, 4.594], [3.245, 4.669, 0.749]], "H": [[2.99, 2.85, 4.53], [7.595, 0.934, 9.012], [3.358, 2.142, 9.102], [0.218, 2.971, 2.424], [1.821, 1.097, 7.31], [6.571, 5.051, 0.334], [9.239, 0.296, 8.953], [3.136, 7.188, 7.282], [4.938, 7.014, 7.042], [5.316, 3.287, 4.384], [3.888, 1.082, 5.649], [6.553, 4.006, 5.349], [0.571, 2.523, 9.285], [5.628, 4.812, 2.766], [7.955, 4.873, 2.685], [9.452, 6.983, 1.662]]}}, "structure_relaxed_by_dft": {"cubic_cell_side_angstrom": 9.526, "positions_angstrom": {"C": [[5.831, 3.225, 0.967], [1.714, 7.31, 8.913], [5.592, 4.171, 4.781], [8.635, 8.524, 7.12], [2.457, 1.954, 7.192], [0.385, 8.518, 6.439], [1.271, 5.22, 7.391], [0.971, 3.597, 2.359], [5.969, 4.136, 8.064], [3.422, 3.903, 7.769], [3.876, 1.355, 6.765], [3.167, 9.471, 0.214], [5.849, 0.711, 2.138], [8.995, 4.552, 0.734], [2.461, 4.441, 6.752], [8.168, 7.355, 7.931], [2.247, 7.481, 5.177], [5.151, 8.872, 4.195], [7.532, 5.224, 3.589], [0.33, 3.146, 6.688], [5.601, 9.143, 1.185], [5.719, 4.422, 9.517], [4.79, 6.593, 0.269], [3.647, 0.937, 3.031], [1.13, 7.426, 6.04], [8.824, 0.961, 5.795], [9.209, 7.661, 0.802], [8.721, 2.322, 6.431], [2.748, 6.067, 4.676], [8.491, 6.189, 6.928], [7.905, 0.032, 6.579], [7.275, 0.987, 3.612], [4.595, 2.784, 1.598], [3.404, 3.536, 1.585], [0.054, 1.295, 3.537], [8.658, 5.445, 9.212], [1.47, 1.489, 4.046], [2.774, 7.749, 8.116], [6.552, 0.423, 6.694], [5.516, 9.041, 7.003], [1.498, 5.891, 8.778], [0.595, 0.168, 5.768], [5.033, 2.308, 6.863], [4.798, 3.784, 7.184], [3.739, 6.365, 3.527], [7.25, 3.943, 7.575], [1.636, 0.269, 4.875], [8.338, 5.618, 4.611], [1.645, 3.905, 3.66], [1.069, 8.191, 0.305], [1.857, 5.098, 0.499], [4.659, 1.559, 2.32], [8.482, 1.158, 4.333], [0.285, 5.546, 4.923], [2.289, 1.479, 2.761], [1.746, 3.008, 6.226], [7.207, 1.366, 2.085], [3.368, 5.137, 5.75], [7.458, 2.745, 6.81], [2.962, 2.749, 8.33], [0.48, 6.144, 6.356], [6.137, 0.221, 3.561], [7.992, 8.543, 1.174], [1.933, 2.783, 4.722], [3.581, 6.882, 2.331], [7.072, 2.726, 1.318], [4.036, 7.4, 1.203], [0.174, 4.224, 7.468], [7.663, 6.321, 5.709], [3.397, 8.946, 8.375], [8.415, 4.85, 7.843], [0.088, 0.757, 2.215], [4.282, 0.037, 7.426], [4.603, 4.553, 5.835], [6.675, 7.274, 8.188], [9.078, 2.301, 0.077], [8.78, 6.802, 9.205], [5.176, 6.434, 3.916], [6.12, 7.185, 9.449], [6.0, 5.196, 3.699], [6.304, 1.84, 6.707], [6.582, 7.166, 5.663], [8.332, 0.469, 1.435], [1.4, 0.619, 1.816], [2.317, 2.987, 2.351], [1.489, 5.267, 4.256], [3.823, 9.261, 3.888], [1.833, 9.292, 0.753], [4.464, 5.252, 0.193], [2.599, 8.768, 4.626], [6.677, 8.195, 0.914], [0.767, 4.57, 1.26], [4.266, 8.842, 0.966], [8.537, 0.952, 9.499], [5.872, 7.55, 6.969], [8.332, 3.218, 0.716], [5.666, 7.527, 4.561], [3.219, 4.712, 0.793]], "H": [[3.028, 2.689, 4.673], [7.553, 0.929, 9.021], [3.536, 2.196, 9.066], [0.129, 2.929, 2.408], [1.792, 1.121, 7.429], [6.556, 5.064, 0.295], [9.206, 0.293, 8.958], [3.118, 7.117, 7.313], [4.948, 6.964, 6.988], [5.187, 3.274, 4.288], [3.804, 1.08, 5.699], [6.509, 3.836, 5.255], [0.554, 2.524, 9.258], [5.643, 4.816, 2.738], [7.938, 4.728, 2.715], [9.428, 7.037, 1.687]]}}, "run_times": ["melt and quenches on learned NEPs in LAMMPS, and an anneal on PET-MAD-S 1.6, 6 runs (113 to 114 atoms): 5,713 to 8,437 s each on 4 vCPUs (AMD EPYC).", "r²SCAN+rVV10 relaxation in VASP, 4 runs (113 to 114 atoms): 211 to 474 s each on 16 vCPUs (AMD EPYC, Intel Xeon).", "r²SCAN response to a field in VASP, with no result, 2 runs: 28 to 45 s each on 16 vCPUs (AMD EPYC).", "r²SCAN+rVV10 elastic constants in VASP, 4 runs (113 to 114 atoms): 604 to 760 s each on 16 vCPUs (AMD EPYC).", "HSE06 levels in VASP, 3 runs (113 to 114 atoms): 51 to 98 s each on 16 vCPUs (AMD EPYC, Intel Xeon).", "r²SCAN optical spectrum in VASP, 3 runs (113 to 114 atoms): 278 to 309 s each on 16 vCPUs (AMD EPYC).", "r²SCAN response to a field in VASP (114 atoms): 1,253 s on 16 vCPUs (AMD EPYC).", "r²SCAN+rVV10 force constants in VASP (114 atoms): 321 s on 16 vCPUs (Intel Xeon)."]}